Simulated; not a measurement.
{"formula": "Cr3AlB4", "space_group": "Pmmm", "property": "magnetocrystalline anisotropy and orbital moments", "method": {"name": "r²SCAN with spin–orbit coupling, in the projected form, by second variation, summed by tetrahedra, without the spins' canting", "program": "dft", "known_error": "On 20 ferromagnetic metals in our tests, given their measured structures and orders, it had the measured easy direction for 16 and the anisotropy constant within a factor of two for 10, but another order can reverse its sign. r²SCAN has no unique form for spins that can tilt. On 60 random magnets with small cells, in the DFT code but with smearing, older PAW data and coarser k-meshes, the spin–orbit part in its multicollinear form, which we trust less, differed from the projected form's by a median of 21%, and had the other sign for 6."}, "notes": ["The anisotropy is for 0 K, and includes the dipolar energy. We haven't tested the orbital moments against measurements.", "The remaining notes are on the crystal's structure and ground state.", "r²SCAN can give a metal moments that are too large, or that the real one lacks, and can choose the wrong order."], "caution": "The crystal's structure or ground state is in some doubt; see the notes after the results.", "values": {"anisotropy_constant_MJ_per_m3": 0.085, "anisotropy_energy_meV_per_magnetic_atom": 0.012, "easy_axis": "c", "hard_axis": "b", "direction_is_clear_of_the_k_point_error": true, "orbital_moments_μB": {"spins along c": {"Cr1": -0.008, "Cr2": 0.0}, "spins along a": {"Cr1": -0.002, "Cr2": -0.002}}}, "structure": {"cell": {"a": 2.971, "b": 2.923, "c": 8.041}, "sites": [["Cr", "1a", 0, 0, 0], ["Cr", "2r", 0, 0.5, 0.2988], ["Al", "1d", 0.5, 0, 0.5], ["B", "2s", 0.5, 0, 0.2226], ["B", "2t", 0.5, 0.5, 0.1074]], "relaxed_in": "r²SCAN", "starting_structure": "a measured one from the Crystallography Open Database"}, "ground_state": {"method": "r²SCAN", "program": "dft", "energy_above_hull_meV_per_atom": 0, "magnetic_order": "antiferromagnetic", "kind_of_order_is_decided_in_this_method": false}, "notes_on_the_results": {"notes": ["In the calculated order, spins are opposed in half of the Cr1–Cr2 pairs at 2.81 Å and in all of the Cr1–Cr1 pairs at 2.92 Å. An element's sites are numbered as they come in the structure. The real crystal's pattern can be another.", "Spin–orbit coupling is added to the collinear state by second variation. In r²SCAN the spin moments within atomic spheres are Cr1 ±1.53, Cr2 ±0.76 μB.", "The easiest direction is c. Spins along a cost 0.0124 meV per magnetic atom more, and along b, the hardest, 0.0159. The barrier between the first two is K = 0.085 MJ/m³, to within about 0.004 from the k-points and how they are summed.", "In meV per magnetic atom, the energy along a less that along c is made of +0.0175 from spin–orbit coupling in second variation with smearing, +0.0012 from removing the smearing and −0.0063 from the dipolar fields between the atoms (without a sample's shape). Half the change in each element's spin–orbit energy is Cr +0.0174, Al +0.0002, B +0.0000. That splits what two elements cause together equally between them, and would add up to the first part if second order were exact.", "Orbital moments are means over a site's atoms, projected on orthogonalised (Löwdin) atomic orbitals, in second variation, and positive where parallel to the atom's spin.", "The dipolar part is summed over the spin density of the run without spin–orbit coupling. It leaves out each atom's field on itself, taking an atom to be all the points that lie nearest to it. With touching spheres as the atoms, it would be −0.0049 meV per magnetic atom, in place of −0.0063.", "In its projected form, r²SCAN sees the spin density only along the direction that is being tested, so a tilt of the spins away from that direction has no exchange field. Symmetry lets the spins cant when they lie along some of these directions. The projected form leaves out the energy of that canting, which can exceed the whole anisotropy, and reverse its sign.", "The finest k-mesh has 3,328 points. The directions' energies are summed on it by tetrahedra, which have no smearing but converge more slowly with the k-mesh. The density, the spin and orbital moments and the elements' shares have a Gaussian smearing of 0.1 eV. The PAW data and the cutoff, of 528 eV, are the defaults of the DFT code.", "The remaining notes are on the crystal's structure and ground state.", "The magnetic order is undecided, since the lowest states are too close to rank with confidence.", "In its magnetic order, a distortion shifts atoms by up to 0.02 Å, which is averaged out in the structure that is given."]}, "run_times": {"this_property": ["r²SCAN single point (16 atoms, 416 k-points, spin-polarised): 21 s on 8 vCPUs (Intel Xeon).", "NumPy and SciPy, dipolar sum over the spin density: 4 s on 8 vCPUs (Intel Xeon).", "r²SCAN single point with force-theorem magnetic anisotropy, continued from the converged state, 2 runs (16 atoms, 416 k-points, spin-polarised): 60 s and 4.7 min (3,328-point k-mesh for the non-self-consistent bands) on 8 vCPUs (Intel Xeon).", "Together these used 49 vCPU-minutes."]}}